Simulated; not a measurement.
{"material": "amorphous Sb₃₉Ag₅Se₅₆", "nominal_atomic_percent": {"Ag": 5.0, "Sb": 39.0, "Se": 56.0}, "how_its_cells_were_made": "The learned potential PET-MAD-S 1.6 cooled 6 melts of about 100 atoms (starting temperature 1100 to 1200 K) at 8.3 to 9.3 K/ps, under 1 GPa and with its pressure corrected to DFT's, to 45% of their starting temperature, and then to 300 K in a few ps. VASP, in r²SCAN+rVV10 without spin, then relaxed each glass's atoms and volume at 0 K. The melts were cooled under a load, which was chosen to bring six trial glasses near their measured densities. So fast a quench leaves more disorder than a real glass has, and the composition may really crystallise or unmix.", "cell": "Number 1 of 6. One cell's values scatter about the glass's.", "atoms_in_the_cell": {"Ag": 5, "Sb": 39, "Se": 56}, "structure": {"method": "A learned potential's quench, last relaxed in r²SCAN+rVV10 by our DFT code.", "cubic_cell_side_angstrom": 14.376, "positions_angstrom": {"Ag": [[7.69, 7.92, 10.46], [13.86, 4.84, 14.28], [3.08, 11.56, 13.12], [6.5, 12.44, 11.16], [2.46, 5.76, 2.89]], "Sb": [[3.9, 9.24, 3.6], [11.32, 8.61, 9.13], [10.5, 3.59, 1.33], [12.21, 0.2, 4.49], [10.54, 5.66, 5.24], [10.19, 14.26, 10.26], [0.61, 8.15, 7.97], [5.48, 11.65, 1.81], [1.45, 12.99, 3.66], [8.07, 10.17, 6.83], [6.81, 1.89, 9.57], [10.92, 2.44, 7.27], [0.72, 10.4, 1.18], [9.09, 13.11, 2.39], [4.08, 2.28, 4.48], [4.03, 4.98, 11.24], [1.77, 0.25, 10.04], [13.53, 12.25, 11.97], [8.54, 8.56, 2.56], [14.27, 1.76, 13.88], [7.57, 5.07, 12.77], [8.0, 4.26, 4.77], [12.72, 3.99, 10.29], [10.8, 14.21, 0.14], [6.84, 2.59, 1.5], [3.63, 10.02, 10.4], [5.09, 8.1, 13.92], [5.58, 7.44, 7.96], [13.1, 7.42, 12.35], [6.45, 14.16, 6.47], [5.24, 5.98, 5.46], [13.68, 6.52, 2.84], [2.31, 2.36, 1.1], [0.12, 4.55, 6.94], [9.67, 10.7, 12.35], [12.81, 10.1, 4.54], [4.0, 12.88, 7.32], [13.18, 13.12, 8.03], [4.23, 0.79, 13.01]], "Se": [[8.5, 3.44, 7.15], [14.32, 2.57, 8.81], [14.37, 14.26, 5.98], [10.42, 0.0, 6.39], [8.95, 10.77, 1.24], [12.42, 5.56, 8.19], [12.35, 0.5, 11.54], [10.74, 7.12, 11.21], [11.03, 6.27, 2.76], [7.52, 12.27, 5.13], [4.06, 3.94, 6.52], [7.4, 13.75, 8.88], [3.78, 13.05, 4.73], [5.65, 9.53, 6.29], [2.53, 8.55, 1.43], [3.83, 13.3, 11.2], [2.63, 2.48, 11.93], [5.97, 7.91, 2.56], [2.9, 9.34, 7.95], [2.93, 7.19, 4.94], [0.16, 5.42, 11.49], [3.3, 0.92, 8.02], [0.89, 10.17, 12.97], [11.43, 4.79, 13.66], [11.87, 3.4, 5.01], [1.85, 5.96, 8.35], [8.78, 13.19, 12.34], [12.61, 1.37, 1.5], [5.11, 4.88, 13.65], [1.05, 10.55, 4.6], [1.54, 2.31, 3.62], [8.06, 4.92, 1.24], [8.25, 1.94, 3.61], [4.9, 4.07, 2.84], [6.79, 13.78, 1.2], [9.29, 2.33, 10.36], [7.61, 7.7, 13.03], [13.04, 8.8, 1.66], [9.21, 1.88, 14.15], [13.68, 7.15, 5.33], [11.85, 11.14, 13.68], [6.53, 1.54, 12.16], [10.4, 10.96, 9.87], [12.2, 12.3, 3.18], [1.05, 12.24, 8.99], [5.58, 10.76, 13.67], [6.38, 5.03, 10.16], [12.28, 10.91, 7.03], [3.13, 12.7, 1.39], [3.46, 7.74, 11.76], [6.11, 10.16, 9.97], [13.68, 9.09, 10.26], [8.23, 7.43, 7.98], [1.91, 4.87, 0.58], [9.48, 8.99, 4.91], [0.63, 13.63, 13.66]]}}, "density": {"method": "The volume that VASP's r²SCAN+rVV10 gave after the learned potential's quench.", "known_error": "It was about 4% under the measured density in 32 chalcogenide glasses and films.", "g_per_cm3": 5.43}, "thermal_conductivity": {"method": "Calculated by the harmonic theory of Allen and Feldman, in r²SCAN+rVV10 without spin, by our plane-wave PAW DFT code. That relaxed the cell's atoms again at its volume, to 0.003 eV/Å, and found its force constants by perturbation theory, at 420 eV and Γ. They were interpolated to 4×4×4 wavevectors, with the long-ranged forces of the Born charges. A mode's diffusivity sums its couplings to the others by the heat flux, and we gave that sum's delta function a Gaussian's standard deviation of 0.32 meV, which is four spacings of the lower half of the modes. The modes have Bose–Einstein statistics, and the structure is frozen at every temperature. Anharmonicity, the long free paths of sound waves, any electrons' heat and a film's interfaces are left out.", "known_error": "It usually reads low, and it failed its check on changes. For about 35 chalcogenide glasses and films at room temperature, it gave a median of about 0.75 of the measured value, and 0.6 to 1.15 for eight in ten. Most bulk selenides read about 0.7, as did Ge₂Sb₂Te₅, the best-measured film, while one laboratory's films and two Te-rich glasses mostly read high. It followed the changes among bulk Ge–Ga–Se glasses, but among like tellurides it did worse than assuming none. Other temperatures are unchecked, and many such glasses soften or crystallise below 600 K.", "cautions": ["Some of these results are doubtful; see the notes after them."], "at_300_k_w_per_m_k": 0.176, "along_x_y_and_z_at_300_k_w_per_m_k": [0.18, 0.173, 0.175], "by_temperature_w_per_m_k": {"100 K": 0.157, "150 K": 0.168, "200 K": 0.172, "250 K": 0.175, "300 K": 0.176, "400 K": 0.177, "500 K": 0.178, "600 K": 0.178}, "notes_on_the_results": {"cautions": ["In this cell, some interpolated modes away from Γ are imaginary, and are left out."]}}, "dielectric_response": {"method": "Perturbation theory in r²SCAN+rVV10 by our DFT code, on one shifted k-point, with the ions' part from the harmonic modes at Γ. One soft mode can dominate that part in a cell.", "known_error": "These weren't checked against measurements, and defect levels in a quenched cell's gap can inflate them. In 99 chalcogenide cells the electronic constant was a median 6% above that of a method in VASP, and the static one 9%. In this cell, the program warned that the k-points may be too few for this response.", "electronic_dielectric_constant": 11.7, "static_dielectric_constant": 27.5, "mean_born_charges_e": {"Ag": 0.94, "Sb": 3.01, "Se": -2.18}}, "run_times": ["r²SCAN+rVV10 relaxation, perturbation theory with a field and Allen–Feldman sums in our DFT code (100 atoms): 4,671 s on 16 vCPUs (AMD EPYC)."]}